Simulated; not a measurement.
{"what": "The passage of one Sb atom through monolayer 1H-MoS₂ with no defect.", "series": ["Metals through monolayer 1H-MoS₂ with no defect (the metal changes)", "Sb through openings in monolayer 1H-MoS₂ (the opening changes)", "Sb through sheets with no defect (the sheet changes)"], "method": "Plane-wave PAW DFT in our DFT code, with a smooth cutoff about 450 eV, Gaussian smearing of 0.01 eV, a dipole correction and a search for lower electronic states at each minimum and top. Structures, and every value that names no other method, are from r²SCAN+rVV10 on Γ alone, at its own lattice constant. The values of HSE06+rVV10, rev-vdW-DF2, RPBE are single points at those structures, and not their own minima or saddles. HSE06's rVV10 has our DFT code's own fitted damping. RPBE has no dispersion. Each value under energies includes the change that r²SCAN+rVV10 gave on a Γ-centred 3×3 k-mesh. The periodic cell is neutral, with one guest, and the sheet free-standing, with no substrate, metal film or field. Energies are static, with no zero-point or thermal terms, and with collinear spin and no spin–orbit coupling.", "search": "The learned potential PET-MAD-S 1.6 proposed the structures: it dropped the atom on up to ten spots of each face (or of one, where they're alike) and put it at 16 random places in the sheet, all within 2.4 Å of the cell's middle, and relaxed 10 ways through, of which 3 had their minima relaxed in DFT. The minima and tops given here were then relaxed in r²SCAN+rVV10, with every atom free and the cell fixed, the tops by a climbing elastic band. The atom was also dropped on any of the usual sites that those lacked in r²SCAN+rVV10 itself. The path is the lowest over all those hops, which may be joined through copies by symmetry. Hops that looked far lower than the highest weren't climbed. No path was tried on which the atom stays behind in place of one of the sheet's, so a lower route may exist. The landings and the path were chosen on the coarser k-mesh. In choosing the deepest minimum, two more within 0.15 eV of the lowest were also compared on the finer one.", "lab_check": "The barriers are unchecked, as we found no measured one for a metal's passage through a known opening. Against related measurements, mostly on supported sheets or bulk crystals, r²SCAN+rVV10 missed two of our marks. Taking a top under the free atom's energy plus 0.3 eV as passable, it gave 4 of 5 reported outcomes (3 of them inferred with DFT's help), but not the only one that was blocked, Au at bilayer silica. For K on graphene it gave a binding 46% (0.46 eV) stronger, and a height just over 7% lower, than those on graphite, against marks of 25% and 7%. It met our marks on 6 bond lengths in graphene's holes (1.2% off on average; 4 are EXAFS fits of N-doped carbon powders) and on adatoms' sites and magnetism (5 of 6 right, but not Co's site).", "known_errors": "The search can miss a lower path or minimum. A second one, with other random starts and twice the effort, moved 5 of 58 random cases' barriers by over 0.1 eV: one down by 0.4 eV (53%), and four up by 8 to 14%. Another learned potential led DFT to a barrier over 0.1 eV lower in 2 of 27 (by 4 to 5%), and to such a deeper minimum in 1 of 28 (by 7% of its binding). Cells about twice as large moved 10 barriers by 0.05 eV on average (1.5% of their mean, but 45% of the smallest), and their binding energies by up to 7%, though the cases that depend most on the k-mesh weren't among them. In 4 cases VASP, on the same structures, differed by up to 0.02 eV in the barrier (at most 8%) and up to 0.13 eV in the binding energy (29% of that one).", "definitions": "A minimum counts if the guest has pulled none of the sheet's atoms from its place, or else only where no other was found. A landing is the lowest such one that an atom dropped from that side relaxed into, which can lie within the sheet, or at which the proposed paths stopped at over 2.1 Å from the middle on that side, if the way from there has the same top. A barrier is the path's top over that landing, so it leaves out the energy to get away again afterwards. The binding energy is the free atom's and the empty sheet's, less that of the deepest minimum that counts, which needn't lie on the path. A height is over the sheet's middle plane, as that lies about the atom. The solid metal is rhombohedral Sb.", "empty_sheet": {"cell": "Mo27S54", "unstrained_lattice_constant_A": 3.172, "faces_are_alike": true, "widest_straight_channel_radius_to_the_nuclei_A": 1.83, "cell_moment_muB": {"r²SCAN+rVV10": 0.0, "HSE06+rVV10": 0.0, "rev-vdW-DF2": 0.0, "RPBE": 0.0}, "highest_filled_and_lowest_empty_level_from_the_upper_vacuum_eV": {"r²SCAN+rVV10": [-6.17, -4.39], "HSE06+rVV10": [-6.45, -4.27]}}, "free_atom_moment_muB": {"r²SCAN+rVV10": 3.0, "HSE06+rVV10": 3.0, "rev-vdW-DF2": 3.0, "RPBE": 3.0}, "energies": {"barrier_from_above_eV": {"r²SCAN+rVV10": 6.15, "HSE06+rVV10": 5.39, "rev-vdW-DF2": 6.07, "RPBE": 6.45}, "binding_energy_eV": {"r²SCAN+rVV10": 0.28, "HSE06+rVV10": 0.3, "rev-vdW-DF2": 0.49, "RPBE": -0.2}, "top_over_the_free_atom_eV": {"r²SCAN+rVV10": 5.88, "HSE06+rVV10": 5.09, "rev-vdW-DF2": 5.58, "RPBE": 6.65}, "deepest_minimum_over_the_solid_metal_eV": {"r²SCAN+rVV10": 2.51}, "top_over_the_solid_metal_eV": {"r²SCAN+rVV10": 8.67}}, "agreement": {"barrier_from_above": "The 4 functionals span 1.06 eV (17% of r²SCAN+rVV10's value), and agree on the sign.", "binding_energy": "The 4 functionals span 0.69 eV (246% of r²SCAN+rVV10's value), and differ in sign.", "top_over_the_free_atom": "The 4 functionals span 1.56 eV (27% of r²SCAN+rVV10's value), and agree on the sign."}, "rates": {"about": "log₁₀ of the passages a second of an atom at the upper landing, by Arrhenius's law with an assumed, and not calculated, attempt frequency of 10¹³ per second. It leaves out getting away on the far side, and the atom's leaving by easier ways.", "at_100_C": {"r²SCAN+rVV10": -70.1, "HSE06+rVV10": -59.8, "rev-vdW-DF2": -69.0, "RPBE": -74.1, "spread_in_decades": 14.3}, "at_400_C": {"r²SCAN+rVV10": -33.0, "HSE06+rVV10": -27.4, "rev-vdW-DF2": -32.4, "RPBE": -35.3, "spread_in_decades": 7.9}}, "landing_from_above": {"height_A": 3.94, "nearest_neighbours_A": {"S": [2.39]}, "guest_hirshfeld_moment_muB": 0.86, "guest_bader_charge_e": 0.29, "largest_move_of_a_sheet_atom_A": 0.04, "cell_moment_muB": {"r²SCAN+rVV10": 1.0, "HSE06+rVV10": 1.0, "rev-vdW-DF2": 1.0, "RPBE": 1.0}, "highest_filled_and_lowest_empty_level_from_the_upper_vacuum_eV": {"r²SCAN+rVV10": [-4.89, -4.43], "HSE06+rVV10": [-5.06, -4.25]}}, "top_of_the_path": {"height_A": 0.29, "nearest_neighbours_A": {"S": [2.35, 2.44], "Mo": [2.49, 2.6, 2.67]}, "guest_hirshfeld_moment_muB": 0.04, "guest_bader_charge_e": 0.75, "sheet_bonds_opened": ["Mo–S from 2.40 to 4.47 Å", "Mo–S from 2.40 to 4.13 Å", "Mo–S from 2.40 to 3.01 Å"], "sheet_bonds_made": ["Mo–S from 3.98 to 2.50 Å", "Mo–S from 3.98 to 2.53 Å"], "largest_move_of_a_sheet_atom_A": 1.53, "cell_moment_muB": {"r²SCAN+rVV10": 1.0, "HSE06+rVV10": 1.0, "rev-vdW-DF2": 1.0, "RPBE": 1.0}, "highest_filled_and_lowest_empty_level_from_the_upper_vacuum_eV": {"r²SCAN+rVV10": [-5.01, -4.72], "HSE06+rVV10": [-5.27, -4.62]}, "energy_of_bending_the_sheet_alone_eV": 8.7}, "path": {"about": "From above to below, in r²SCAN+rVV10, without the finer mesh. Energies count from the landing from above, and the images' include the smearing's entropy.", "steps": [{"minimum_eV": 0.0, "height_A": 3.94, "nearest_neighbours_A": {"S": [2.39]}}, {"hop": "not climbed, as it looked far lower than the highest"}, {"minimum_eV": 1.75, "height_A": 2.39, "nearest_neighbours_A": {"S": [2.3], "Mo": [2.94, 2.95]}}, {"hop": "not climbed, as it looked far lower than the highest"}, {"minimum_eV": 0.5, "height_A": 1.92, "nearest_neighbours_A": {"S": [2.22], "Mo": [2.69, 2.73, 2.75]}}, {"hop": "climbed", "top_eV": 6.11, "images_height_A": [1.92, 1.88, 1.62, 1.07, 0.63, 0.29, 0.0], "images_eV": [0.5, 0.79, 2.73, 5.67, 5.97, 6.11, 5.75], "images_cell_moment_muB": [1.0, 1.0, 1.0, 1.0, 1.0, 1.0, 1.0]}, {"minimum_eV": 5.75, "height_A": 0.0, "nearest_neighbours_A": {"S": [2.37, 2.37], "Mo": [2.47, 2.64, 2.64]}}, {"hop": "a copy of another by symmetry", "top_eV": 6.11, "images_height_A": [-0.0, -0.29, -0.63, -1.07, -1.62, -1.88, -1.92], "images_eV": [5.75, 6.11, 5.97, 5.67, 2.73, 0.79, 0.5], "images_cell_moment_muB": [1.0, 1.0, 1.0, 1.0, 1.0, 1.0, 1.0]}, {"minimum_eV": 0.5, "height_A": -1.92, "nearest_neighbours_A": {"S": [2.22], "Mo": [2.69, 2.73, 2.75]}}, {"hop": "not climbed, as it looked far lower than the highest"}, {"minimum_eV": 1.75, "height_A": -2.39, "nearest_neighbours_A": {"S": [2.3], "Mo": [2.94, 2.95]}}, {"hop": "not climbed, as it looked far lower than the highest"}, {"minimum_eV": 0.0, "height_A": -3.94, "nearest_neighbours_A": {"S": [2.39]}}], "higher_paths_tops_eV": [6.65, 6.65]}, "structures": {"about": "Cartesian positions in Å, from r²SCAN+rVV10, of the guest and of 24 of the sheet's atoms about its way.", "cell": [[14.276, 8.242, 0.0], [-14.276, 8.242, 0.0], [0.0, 0.0, 17.0]], "empty": ["Mo 3.17 1.83 0.00", "S -3.17 3.66 1.56", "S -3.17 3.66 -1.56", "Mo 0.00 1.83 0.00", "S 1.59 0.92 1.56", "S 1.59 0.92 -1.56", "S 0.00 3.66 1.56", "S 0.00 3.66 -1.56", "Mo -3.17 -3.66 0.00", "Mo 0.00 -3.66 0.00", "Mo -1.59 -0.92 0.00", "S 0.00 -1.83 1.56", "S 0.00 -1.83 -1.56", "Mo 1.59 -0.92 0.00", "S 3.17 -1.83 1.56", "S 3.17 -1.83 -1.56", "Mo -4.76 -0.92 0.00", "S -3.17 -1.83 1.56", "S -3.17 -1.83 -1.56", "S -4.76 0.92 1.56", "S -4.76 0.92 -1.56", "Mo -3.17 1.83 0.00", "S -1.59 0.92 1.56", "S -1.59 0.92 -1.56"], "landing_from_above": ["Sb -1.58 0.83 3.93", "Mo 3.17 1.83 0.00", "S -3.18 3.66 1.55", "S -3.18 3.68 -1.57", "Mo 0.03 1.84 -0.02", "S 1.58 0.92 1.56", "S 1.60 0.91 -1.57", "S 0.01 3.66 1.55", "S 0.00 3.67 -1.57", "Mo -3.18 -3.66 0.00", "Mo 0.00 -3.66 0.00", "Mo -1.58 -0.94 0.00", "S 0.00 -1.84 1.56", "S 0.00 -1.84 -1.56", "Mo 1.58 -0.91 0.00", "S 3.17 -1.83 1.56", "S 3.17 -1.83 -1.55", "Mo -4.75 -0.91 0.00", "S -3.17 -1.84 1.56", "S -3.18 -1.84 -1.56", "S -4.75 0.92 1.55", "S -4.77 0.91 -1.57", "Mo -3.20 1.84 -0.03", "S -1.59 0.92 1.54", "S -1.58 0.91 -1.54"], "top_of_the_path": ["Sb -1.67 0.02 0.39", "Mo 3.16 1.86 0.02", "S -3.22 3.82 1.53", "S -3.19 3.81 -1.59", "Mo 0.05 2.04 0.10", "S 1.63 0.93 1.60", "S 1.55 0.93 -1.47", "S 0.03 3.88 1.59", "S 0.01 3.77 -1.54", "Mo -3.57 -3.87 -0.01", "Mo 0.40 -3.87 0.02", "Mo -1.58 -2.45 0.06", "S 0.23 -2.04 1.64", "S 0.16 -1.95 -1.51", "Mo 1.69 -0.92 0.06", "S 3.26 -1.87 1.58", "S 3.21 -1.84 -1.54", "Mo -4.87 -0.91 0.01", "S -3.42 -2.04 1.62", "S -3.32 -1.95 -1.53", "S -4.77 0.94 1.57", "S -4.77 0.94 -1.56", "Mo -3.27 2.01 -0.03", "S -1.34 1.46 2.21", "S -1.57 1.30 -1.68"]}, "run_times": ["relaxation with r²SCAN+rVV10 in our DFT code (3 atoms): 6 s on 8 vCPUs (AMD EPYC).", "starting structures, relaxed by the learned potential PET-MAD-S 1.6 (81 atoms): 48 s on 4 vCPUs (AMD EPYC).", "r²SCAN+rVV10 relaxations in our DFT code, with searches for lower electronic states, 13 runs (81 to 82 atoms): 88 to 764 s each on 16 vCPUs (AMD EPYC, Intel Xeon).", "a search for resting places and paths, by the learned potential PET-MAD-S 1.6 (82 atoms): 1,633 s on 8 vCPUs (AMD EPYC).", "r²SCAN+rVV10 climbing elastic band in our DFT code, with a search for lower electronic states at its top, 4 runs (82 atoms): 1,451 to 1,872 s each on 16 vCPUs (AMD EPYC, Intel Xeon).", "single points in our DFT code, with searches for lower electronic states, by r²SCAN+rVV10, rev-vdW-DF2, RPBE, 6 runs (1 to 82 atoms): 48 to 1,181 s each on 16 vCPUs (AMD EPYC, Intel Xeon, Intel Xeon 6975P-C).", "HSE06+rVV10 single point in our DFT code, started from r²SCAN+rVV10's, with searches for lower electronic states, 4 runs (1 to 82 atoms): 15 to 66 s each on one H200.", "single points in our DFT code, with searches for lower electronic states, by r²SCAN+rVV10 (81 atoms): 248 s on 16 vCPUs (AMD EPYC).", "r²SCAN+rVV10 relaxation of the solid metal in our DFT code (2 atoms): 16 s on 8 vCPUs (AMD EPYC)."]}